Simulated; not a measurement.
{"material": "amorphous SiO₂/largely crystalline HfO₂ with an oxide layer of Tl", "family": "dipole layers between amorphous silica and largely crystalline hafnia", "design": {"dopant": "Tl", "codopant": null, "share": 50}, "added_cations_1e14_per_cm2": {"Tl": 7.26}, "method": "Learned potentials made this structure. NEP89 quenched the two films, and PET-MAD relaxed them, and then, with every mass set to 25 u, melted the middle of the stack at 5000 K, held it at 3200 K for 4.5 ps, cooled it to 1400 K in 9 ps and then to 100 K, and relaxed it. r²SCAN at 500 eV (PAW, Γ point, dipole correction) then relaxed it for up to 12 steps, towards 0.12 eV/Å. Atoms tagged 0 stayed where the potentials put them, and those tagged 2 moved as one body. The undoped stacks' and crystalline oxides' values were calculated beforehand in the DFT code, with the same PAW files. A threshold shift is the vacuum step of a blank, which is the same stack with a layer of HfO₂, less this stack's.", "check_against_measurements": "This method missed its check: for six elements, differences between mean shifts were 0.32 V off, where 0.25 was allowed and predicting no change gives 0.44. That supports a large change's direction, and not its size. The other quantities are unchecked. No measured shift was compared for Tl.", "limits": "There is no silicon channel, gate metal or fixed charge, and the layer was put at the interface by hand. The potentials have no explicit long-range electrostatics. PET-MAD's energies favour large dipoles more than r²SCAN's do, so it probably exaggerates differences between layers. The slab's free faces can set its gap. The melt's height is fixed by an assumed volume for each oxide, which the added thickness mostly repeats.", "note": "This is one small glass. Its step scatters from glass to glass by 0.6 to 1.2 V, depending on the layer, so only the mean of many is a prediction. A state's shares are as the DFT code divides it among the atoms, and another division would give other shares.", "zero_of_the_shifts": "The blank only adds HfO₂ to HfO₂, which should shift nothing, yet its vacuum step lies 0.26 ± 0.05 V from that of the stack with no layer, for an unknown cause. So the zero of these shifts is unsure by about that much, and those from the blank were mostly more negative than the measured ones.", "threshold_shift_of_all_cells_V": {"mean": -1.111, "standard_error": 0.082, "cells": 122, "mean_from_the_stack_with_no_layer": -0.859}, "r2SCAN": {"vacuum_step_hafnia_less_silica_eV": -0.691, "slab_gap_eV": 3.147, "highest_filled_state_shares": {"Si": 0.01, "O": 0.57, "Hf": 0.04, "Tl": 0.39}, "lowest_empty_state_shares": {"Si": 0.01, "O": 0.28, "Hf": 0.02, "Tl": 0.68}, "threshold_shift_V": -0.702, "largest_force_left_eV_per_angstrom": 0.073, "dopants": {"Tl": {"effective_coordination_number": 3.04, "oxygen_bond_angstrom": 2.585, "share_of_its_oxygens_on_Si": 0.18, "share_of_its_oxygens_on_Hf": 0.88}}, "Si_O_Si_bridges": 47, "oxygens_on_one_Si": 2, "O_O_bonds": 0}, "structure_from_the_learned_potentials": {"cell_angstrom": [10.5, 10.5, 29.0], "elements": "Si O O O O O O O O O Si Si O Si O O O O O Si O O Si Si Si O O Si O O O O O Si Si Si Si O O O Si O Si O O Si O Si O O O O O O O Si Si O O Si O Si Si O O Si O O O O O Si Hf Hf O Hf Hf O O O Hf O Hf O O O O O O O O O O O Hf Hf O O O O O O O O O O O Hf O O O Hf O Hf Hf O Hf O O Hf O Hf Hf O O Hf O O Hf O O Hf Hf O Hf O O O Hf O Hf O O Hf Tl Tl Tl Tl O Tl Tl O O Tl O Tl", "tags": "010010000000111110100001100110100011110101010110101010110010011000011110111212122212222222211122112221121221121212111212122211122111212111121221111111111111", "positions_angstrom": [[1.001, 0.464, 6.187], [0.803, 9.165, 9.987], [0.733, 9.462, 5.56], [10.414, 1.648, 5.845], [2.756, 8.668, 11.688], [9.079, 9.995, 8.524], [3.467, 5.588, 7.399], [7.79, 6.24, 5.199], [2.524, 7.428, 5.574], [0.857, 7.606, 7.512], [3.625, 1.691, 6.65], [9.263, 5.832, 5.781], [8.853, 2.037, 12.427], [4.124, 9.446, 11.476], [5.945, 2.118, 12.489], [7.268, 4.232, 12.179], [7.332, 6.712, 11.575], [1.061, 4.887, 7.748], [0.705, 10.102, 12.616], [0.24, 6.236, 8.142], [2.949, 3.075, 7.137], [9.174, 3.035, 7.878], [0.988, 7.881, 5.909], [7.999, 5.279, 11.215], [2.038, 3.71, 11.061], [4.939, 6.402, 5.25], [7.831, 2.153, 5.821], [9.666, 2.131, 10.986], [9.531, 5.336, 11.744], [4.55, 7.909, 7.331], [4.886, 1.805, 10.113], [6.599, 3.22, 7.878], [0.977, 0.293, 7.793], [2.572, 4.368, 8.011], [7.408, 2.782, 12.878], [0.083, 10.306, 9.085], [0.396, 6.097, 11.316], [7.422, 9.048, 10.386], [10.41, 6.859, 5.189], [6.801, 1.412, 16.778], [3.802, 6.824, 6.366], [8.297, 2.456, 10.12], [9.294, 2.764, 6.255], [7.847, 4.847, 9.641], [5.089, 1.95, 5.983], [6.435, 7.863, 10.91], [2.659, 3.96, 9.576], [7.906, 3.385, 8.856], [0.538, 3.042, 11.116], [3.947, 0.714, 7.884], [4.083, 0.395, 12.239], [9.305, 6.053, 7.406], [10.314, 0.909, 10.216], [6.349, 5.993, 7.361], [0.23, 6.333, 9.728], [4.543, 1.878, 11.7], [7.565, 9.588, 8.855], [6.233, 4.165, 5.424], [0.489, 7.519, 12.042], [6.339, 5.727, 5.754], [6.504, 0.295, 8.629], [4.964, 0.534, 9.1], [1.133, 8.975, 11.608], [2.498, 0.951, 5.739], [7.126, 8.416, 7.836], [6.422, 2.822, 6.291], [9.533, 4.225, 5.529], [1.711, 5.19, 11.684], [5.663, 7.184, 9.654], [3.252, 2.911, 11.871], [4.437, 9.739, 9.912], [5.906, 7.376, 8.066], [1.689, 3.018, 19.544], [6.926, 0.29, 18.42], [8.781, 9.887, 18.226], [8.828, 7.026, 23.382], [5.488, 8.095, 19.703], [1.825, 8.28, 21.798], [5.483, 9.319, 18.052], [1.828, 0.305, 21.993], [3.577, 9.692, 22.282], [5.327, 8.28, 21.8], [7.074, 5.652, 18.291], [0.08, 5.876, 23.806], [3.577, 3.069, 23.753], [8.828, 5.553, 21.996], [0.077, 8.316, 23.755], [5.326, 3.029, 21.797], [7.073, 3.068, 23.752], [7.077, 8.318, 23.757], [3.579, 0.629, 23.806], [3.609, 9.138, 20.046], [4.929, 1.186, 18.97], [1.768, 9.158, 18.035], [3.578, 4.441, 22.282], [0.077, 9.691, 22.284], [0.106, 4.189, 20.184], [0.211, 0.568, 16.34], [0.078, 3.068, 23.751], [7.076, 0.629, 23.811], [1.828, 3.031, 21.797], [7.016, 9.505, 20.157], [2.04, 3.924, 17.854], [3.578, 5.878, 23.809], [5.416, 3.95, 17.967], [8.826, 8.28, 21.8], [5.329, 0.304, 21.992], [0.25, 0.163, 18.219], [6.747, 5.32, 16.216], [5.326, 5.555, 21.993], [8.498, 4.164, 17.963], [7.077, 9.691, 22.286], [2.626, 6.466, 19.105], [1.829, 7.025, 23.38], [5.448, 2.943, 19.711], [8.297, 7.163, 17.738], [6.348, 3.309, 16.096], [8.826, 0.304, 21.997], [7.326, 1.829, 19.634], [5.328, 1.776, 23.38], [5.196, 6.513, 18.502], [8.827, 1.776, 23.382], [5.327, 7.026, 23.382], [7.076, 5.879, 23.806], [3.597, 3.847, 20.07], [3.577, 10.359, 18.214], [4.68, 3.27, 15.224], [0.078, 0.628, 23.807], [1.828, 1.778, 23.38], [10.424, 7.029, 19.462], [0.075, 9.517, 20.138], [1.646, 8.01, 19.728], [7.076, 4.442, 22.281], [2.132, 1.142, 18.875], [0.078, 4.441, 22.281], [10.264, 1.974, 18.96], [7.023, 4.326, 20.134], [3.276, 6.144, 16.198], [8.799, 8.198, 19.531], [1.83, 5.556, 21.99], [8.849, 3.212, 19.653], [3.573, 8.319, 23.752], [8.826, 3.03, 21.798], [3.609, 5.286, 17.868], [9.5, 10.16, 14.232], [4.436, 5.54, 14.2], [2.169, 8.37, 15.508], [0.18, 5.821, 17.337], [5.37, 8.496, 11.971], [5.7, 10.232, 15.093], [10.014, 2.847, 15.869], [3.634, 0.043, 16.27], [7.524, 2.892, 14.461], [2.615, 1.943, 15.063], [7.204, 6.978, 19.967], [8.074, 7.01, 15.269]]}, "structure_after_r2SCAN": {"cell_angstrom": [10.5, 10.5, 29.0], "elements": "Si O O O O O O O O O Si Si O Si O O O O O Si O O Si Si Si O O Si O O O O O Si Si Si Si O O O Si O Si O O Si O Si O O O O O O O Si Si O O Si O Si Si O O Si O O O O O Si Hf Hf O Hf Hf O O O Hf O Hf O O O O O O O O O O O Hf Hf O O O O O O O O O O O Hf O O O Hf O Hf Hf O Hf O O Hf O Hf Hf O O Hf O O Hf O O Hf Hf O Hf O O O Hf O Hf O O Hf Tl Tl Tl Tl O Tl Tl O O Tl O Tl", "tags": "010010000000111110100001100110100011110101010110101010110010011000011110111212122212222222211122112221121221121212111212122211122111212111121221111111111111", "positions_angstrom": [[1.001, 0.464, 6.187], [0.798, 9.158, 9.979], [0.733, 9.462, 5.56], [10.414, 1.648, 5.845], [2.739, 8.663, 11.674], [9.079, 9.995, 8.524], [3.467, 5.588, 7.399], [7.79, 6.24, 5.199], [2.524, 7.428, 5.574], [0.857, 7.606, 7.512], [3.625, 1.691, 6.65], [9.263, 5.832, 5.781], [8.85, 2.0, 12.417], [4.115, 9.424, 11.453], [5.971, 2.084, 12.321], [7.317, 4.211, 12.271], [7.314, 6.684, 11.58], [1.061, 4.887, 7.748], [0.654, 10.072, 12.618], [0.24, 6.236, 8.142], [2.949, 3.075, 7.137], [9.174, 3.035, 7.878], [0.988, 7.881, 5.909], [7.991, 5.25, 11.255], [2.021, 3.707, 11.045], [4.939, 6.402, 5.25], [7.831, 2.153, 5.821], [9.658, 2.117, 10.98], [9.532, 5.329, 11.747], [4.55, 7.909, 7.331], [4.808, 1.795, 10.078], [6.599, 3.22, 7.878], [0.977, 0.293, 7.793], [2.572, 4.368, 8.011], [7.382, 2.703, 12.865], [0.083, 10.301, 9.084], [0.386, 6.089, 11.308], [7.42, 9.026, 10.378], [10.41, 6.859, 5.189], [6.186, 0.862, 16.497], [3.802, 6.824, 6.366], [8.294, 2.431, 10.104], [9.294, 2.764, 6.255], [7.832, 4.822, 9.675], [5.089, 1.95, 5.983], [6.432, 7.84, 10.907], [2.66, 3.971, 9.571], [7.906, 3.385, 8.856], [0.517, 3.051, 11.089], [3.947, 0.714, 7.884], [4.059, 0.376, 12.207], [9.305, 6.053, 7.406], [10.331, 0.911, 10.204], [6.349, 5.993, 7.361], [0.212, 6.336, 9.722], [4.512, 1.865, 11.676], [7.565, 9.588, 8.855], [6.233, 4.165, 5.424], [0.475, 7.512, 12.03], [6.339, 5.727, 5.754], [6.504, 0.295, 8.629], [4.958, 0.52, 9.098], [1.119, 8.967, 11.599], [2.498, 0.951, 5.739], [7.126, 8.416, 7.836], [6.422, 2.822, 6.291], [9.533, 4.225, 5.529], [1.702, 5.186, 11.67], [5.666, 7.164, 9.646], [3.213, 2.886, 11.842], [4.441, 9.712, 9.893], [5.906, 7.376, 8.066], [1.064, 2.493, 19.284], [6.306, -0.218, 18.17], [8.158, 9.386, 17.968], [8.204, 6.485, 23.118], [4.862, 7.574, 19.446], [1.2, 7.739, 21.533], [4.869, 8.792, 17.79], [1.203, -0.236, 21.728], [2.953, 9.151, 22.017], [4.703, 7.739, 21.535], [6.459, 5.155, 18.047], [-0.544, 5.335, 23.541], [2.953, 2.528, 23.488], [8.203, 5.012, 21.732], [-0.547, 7.775, 23.49], [4.701, 2.488, 21.532], [6.449, 2.527, 23.488], [6.452, 7.777, 23.493], [2.954, 0.088, 23.542], [2.989, 8.624, 19.782], [4.309, 0.663, 18.71], [1.144, 8.633, 17.775], [2.953, 3.9, 22.017], [-0.547, 9.15, 22.02], [-0.525, 3.653, 19.918], [-0.358, 0.003, 16.056], [-0.546, 2.526, 23.486], [6.452, 0.088, 23.546], [1.203, 2.49, 21.532], [6.389, 8.984, 19.895], [1.42, 3.405, 17.608], [2.954, 5.337, 23.544], [4.777, 3.4, 17.677], [8.202, 7.739, 21.535], [4.705, -0.236, 21.728], [-0.374, -0.358, 17.949], [6.095, 4.884, 15.989], [4.702, 5.014, 21.729], [7.836, 3.624, 17.67], [6.452, 9.15, 22.022], [2.009, 5.956, 18.854], [1.204, 6.484, 23.115], [4.827, 2.42, 19.443], [7.698, 6.663, 17.506], [5.856, 2.812, 15.867], [8.202, -0.237, 21.733], [6.704, 1.314, 19.371], [4.704, 1.235, 23.116], [4.576, 5.978, 18.272], [8.203, 1.235, 23.117], [4.702, 6.485, 23.118], [6.451, 5.338, 23.542], [2.976, 3.324, 19.804], [2.948, 9.84, 17.966], [4.344, 2.745, 14.77], [-0.546, 0.087, 23.542], [1.204, 1.236, 23.115], [9.797, 6.514, 19.234], [-0.548, 9.01, 19.869], [1.023, 7.49, 19.471], [6.452, 3.901, 22.017], [1.502, 0.62, 18.612], [-0.546, 3.9, 22.016], [9.637, 1.478, 18.622], [6.401, 3.807, 19.862], [2.689, 5.585, 15.958], [8.178, 7.693, 19.282], [1.206, 5.014, 21.725], [8.229, 2.693, 19.371], [2.949, 7.778, 23.487], [8.202, 2.489, 21.533], [2.992, 4.749, 17.641], [9.147, 9.775, 13.941], [4.146, 5.212, 14.117], [1.549, 7.848, 15.272], [-0.439, 5.399, 17.068], [5.353, 8.47, 11.95], [5.167, 9.45, 15.087], [9.764, 2.429, 15.722], [3.026, -0.542, 16.009], [7.363, 2.653, 14.456], [2.178, 1.308, 14.576], [6.582, 6.468, 19.719], [7.472, 6.568, 15.037]]}, "run_times": ["melt and quench of 2 cells with the learned potential PET-MAD, 64 runs (156 atoms): 1,839 to 5,260 s each on 4 vCPUs (AMD EPYC, Intel Xeon).", "r²SCAN relaxation, 122 runs (156 atoms): 89 to 1,435 s each on 16 vCPUs (AMD EPYC, Intel Xeon).", "HSE06 single point, 4 runs (156 atoms): 441 to 870 s each on 16 vCPUs (AMD EPYC, Intel Xeon)."]}